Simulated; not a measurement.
{"formula": "CaSn2O3", "space_group": "Pnma", "property": "core-level binding energy in X-ray photoemission", "of": {"line": "Sn 3d5/2"}, "method": {"name": "HSE06 without the valence electrons' spin–orbit coupling, with a core electron taken out of one atom in a supercell of 96 atoms, and the valence electrons relaxed (ΔSCF)", "program": "dft", "known_error": "In our tests without moments, this calculation in HSE06 put 15 measured lines of elements past Ti too low by 0.4 to 2.8 eV, so only differences between one element's crystals should be set against measurements."}, "notes": ["The hole leaves the supercell charged. The DFT code adds 0.30 eV for its periodic images, with the electrons' permittivity of 5.4 to 5.8 that it gives in r²SCAN.", "Counted from the valence band's top, an energy tells as much of that top as of the atom's charge, and a spectrum that is counted from the Fermi level would lie higher.", "The energies are the calculation's own, with no measured line to set their scale. In the supercell, the DFT code's search for a lower state of the electrons was off. Satellites, vibrations and surfaces are left out.", "The remaining notes are on the crystal's structure and ground state.", "The gap in r²SCAN+rVV10 is typically 20 to 30% too narrow, by our tests."], "structure": {"cell": {"a": 5.722, "b": 13.943, "c": 5.387}, "sites": [["Ca", "4c", 0.2269, 0.25, 0.0368], ["Sn", "8d", 0.2339, 0.6029, 0.0032], ["O", "4c", 0.3175, 0.25, 0.6193], ["O", "8d", 0.0074, 0.6429, 0.7196]], "relaxed_in": "r²SCAN+rVV10", "starting_structure": "a calculated one from the Open Quantum Materials Database"}, "values": {"binding_energy_from_the_valence_band_top_eV": 482.36, "counted_from": "the valence band's top"}, "ground_state": {"method": "r²SCAN+rVV10", "program": "dft", "energy_above_hull_meV_per_atom": 114, "magnetic_order": "none"}, "notes_on_the_results": {"notes": ["The same calculation in plain r²SCAN gives 485.06 eV. Part of that difference is the core's own, and alike in all of the element's crystals."]}, "run_times": {"this_property": ["HSE06 single point (24 atoms, 24 k-points): 32 s on 16 vCPUs (AMD EPYC).", "r²SCAN DFPT permittivity and Born charges with their ground state (24 atoms, 48 k-points, further k-points of its own for the field's response): 38 s on 16 vCPUs (AMD EPYC).", "pydefect, image-charge correction: 2 s on 4 vCPUs (AMD EPYC).", "HSE06 ΔSCF core-level binding energy from a ground state and a spin-polarised core-hole run (96 atoms, 6 k-points): 1.9 h on 32 vCPUs (Intel Xeon).", "r²SCAN+rVV10 single point (24 atoms, 24 k-points): 18 s on 4 vCPUs (AMD EPYC).", "r²SCAN single point (24 atoms, 24 k-points): 18 s on 4 vCPUs (AMD EPYC).", "r²SCAN ΔSCF core-level binding energy from a ground state and a spin-polarised core-hole run (96 atoms, 6 k-points): 4.6 min on 16 vCPUs (AMD EPYC).", "Together these used 64 vCPU-hours."]}}